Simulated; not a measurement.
{"formula": "YGa6", "space_group": "P4/nbm", "property": "shifts of the vibrations at Γ with pressure", "method": {"name": "harmonic modes at Γ, from force constants by perturbation theory in r²SCAN, in cells with 2% less and more volume, with the shape and atoms relaxed", "program": "The DFT code, with our own scripts for the modes and their slopes", "known_error": "In our only test on a metal, Sb, the slope was nearly twice the measured one, while in 14 insulators without moments, half of 62 measured slopes, all under 10 cm⁻¹ per GPa, were met within 0.4."}, "notes": ["A Grüneisen parameter is −d ln ν/d ln V, and a slope is that times the frequency over the bulk modulus, both at zero pressure and 0 K.", "A line whose frequency is imaginary or zero is given no shift.", "Under 50 cm⁻¹ neither a Grüneisen parameter nor a slope counts as a value, since a small error in the forces can change them much.", "In our tests, two codes' Grüneisen parameters differed by up to 0.15 for lines above 170 cm⁻¹, and mostly by up to 0.4 for those from 90 to 150, and none under 90 was compared. For a line near 90 cm⁻¹ that pressure softens fast, they were −5.9 and −4.4.", "In our tests on 20 non-magnetic metals in r²SCAN, 1.5 times the k-points along each axis changed the highest line's Grüneisen parameter by 3% or less in 18, and by 10 and 14% in the other two.", "A negative frequency is an imaginary one.", "The k-points can move a metal's low modes far: in our tests a denser mesh raised one by half in one metal, and made a large imaginary one real in another."], "caution": "Some of these results are doubtful; see the notes after them.", "values": {"highest_mode_slope_cm-1_per_GPa": 3.2, "highest_mode_gruneisen_parameter": 0.84, "least_gruneisen_parameter_of_modes_from_50_cm-1": 0.8, "modes": [{"frequency_cm-1": -20, "symmetry": "A2u", "allowed_in": "infrared", "gruneisen_parameter": null, "slope_cm-1_per_GPa": null, "kinetic_energy_and_motion": "Ga 99%"}, {"frequency_cm-1": -20, "symmetry": "Eg", "allowed_in": "Raman", "gruneisen_parameter": null, "slope_cm-1_per_GPa": null, "kinetic_energy_and_motion": "Ga 98%"}, {"frequency_cm-1": 48, "symmetry": "Eu", "allowed_in": "infrared", "gruneisen_parameter": null, "slope_cm-1_per_GPa": null, "kinetic_energy_and_motion": "Ga 92%"}, {"frequency_cm-1": 58, "symmetry": "A1g", "allowed_in": "Raman", "gruneisen_parameter": 3.6, "slope_cm-1_per_GPa": 3.0, "kinetic_energy_and_motion": "Ga 100%"}, {"frequency_cm-1": 64, "symmetry": "Eg", "allowed_in": "Raman", "gruneisen_parameter": 1.7, "slope_cm-1_per_GPa": 1.6, "kinetic_energy_and_motion": "Ga 100%"}, {"frequency_cm-1": 68, "symmetry": "B2g", "allowed_in": "Raman", "gruneisen_parameter": 5.0, "slope_cm-1_per_GPa": 4.9, "kinetic_energy_and_motion": "Ga 100%"}, {"frequency_cm-1": 81, "symmetry": "A2g", "allowed_in": "neither Raman nor infrared", "gruneisen_parameter": 0.8, "slope_cm-1_per_GPa": 0.9, "kinetic_energy_and_motion": "Ga 100%"}, {"frequency_cm-1": 96, "symmetry": "B1u", "allowed_in": "neither Raman nor infrared", "gruneisen_parameter": 4.9, "slope_cm-1_per_GPa": 6.8, "kinetic_energy_and_motion": "Ga 100%"}, {"frequency_cm-1": 102, "symmetry": "Eu", "allowed_in": "infrared", "gruneisen_parameter": 1.6, "slope_cm-1_per_GPa": 2.3, "kinetic_energy_and_motion": "Ga 98%"}, {"frequency_cm-1": 118, "symmetry": "Eg", "allowed_in": "Raman", "gruneisen_parameter": 1.7, "slope_cm-1_per_GPa": 3.0, "kinetic_energy_and_motion": "Y 78%, Ga 22%"}, {"frequency_cm-1": 123, "symmetry": "B2u", "allowed_in": "neither Raman nor infrared", "gruneisen_parameter": 0.8, "slope_cm-1_per_GPa": 1.5, "kinetic_energy_and_motion": "Ga 100%"}, {"frequency_cm-1": 124, "symmetry": "Eu", "allowed_in": "infrared", "gruneisen_parameter": 1.7, "slope_cm-1_per_GPa": 3.0, "kinetic_energy_and_motion": "Y 62%, Ga 38%"}, {"frequency_cm-1": 125, "symmetry": "B1g", "allowed_in": "Raman", "gruneisen_parameter": 0.8, "slope_cm-1_per_GPa": 1.5, "kinetic_energy_and_motion": "Ga 100%"}, {"frequency_cm-1": 127, "symmetry": "B1u", "allowed_in": "neither Raman nor infrared", "gruneisen_parameter": 1.3, "slope_cm-1_per_GPa": 2.4, "kinetic_energy_and_motion": "Ga 100%"}, {"frequency_cm-1": 129, "symmetry": "B2g", "allowed_in": "Raman", "gruneisen_parameter": 1.5, "slope_cm-1_per_GPa": 2.8, "kinetic_energy_and_motion": "Y 91%"}, {"frequency_cm-1": 140, "symmetry": "A1u", "allowed_in": "neither Raman nor infrared", "gruneisen_parameter": 1.3, "slope_cm-1_per_GPa": 2.6, "kinetic_energy_and_motion": "Ga 100%"}, {"frequency_cm-1": 147, "symmetry": "A2u", "allowed_in": "infrared", "gruneisen_parameter": 2.0, "slope_cm-1_per_GPa": 4.2, "kinetic_energy_and_motion": "Y 64%, Ga 36%"}, {"frequency_cm-1": 160, "symmetry": "Eg", "allowed_in": "Raman", "gruneisen_parameter": 1.7, "slope_cm-1_per_GPa": 4.0, "kinetic_energy_and_motion": "Ga 84%, Y 16%"}, {"frequency_cm-1": 175, "symmetry": "Eu", "allowed_in": "infrared", "gruneisen_parameter": 1.44, "slope_cm-1_per_GPa": 3.6, "kinetic_energy_and_motion": "Ga 96%"}, {"frequency_cm-1": 184, "symmetry": "A2u", "allowed_in": "infrared", "gruneisen_parameter": 1.29, "slope_cm-1_per_GPa": 3.5, "kinetic_energy_and_motion": "Ga 83%, Y 17%"}, {"frequency_cm-1": 190, "symmetry": "A2g", "allowed_in": "neither Raman nor infrared", "gruneisen_parameter": 1.17, "slope_cm-1_per_GPa": 3.2, "kinetic_energy_and_motion": "Ga 100%"}, {"frequency_cm-1": 197, "symmetry": "Eg", "allowed_in": "Raman", "gruneisen_parameter": 1.09, "slope_cm-1_per_GPa": 3.1, "kinetic_energy_and_motion": "Ga 98%"}, {"frequency_cm-1": 197, "symmetry": "Eu", "allowed_in": "infrared", "gruneisen_parameter": 1.22, "slope_cm-1_per_GPa": 3.5, "kinetic_energy_and_motion": "Ga 93%"}, {"frequency_cm-1": 224, "symmetry": "A1g", "allowed_in": "Raman", "gruneisen_parameter": 0.97, "slope_cm-1_per_GPa": 3.1, "kinetic_energy_and_motion": "Ga 100%"}, {"frequency_cm-1": 235, "symmetry": "B2g", "allowed_in": "Raman", "gruneisen_parameter": 0.99, "slope_cm-1_per_GPa": 3.4, "kinetic_energy_and_motion": "Ga 91%"}, {"frequency_cm-1": 238, "symmetry": "Eg", "allowed_in": "Raman", "gruneisen_parameter": 0.89, "slope_cm-1_per_GPa": 3.1, "kinetic_energy_and_motion": "Ga 99%"}, {"frequency_cm-1": 261, "symmetry": "A1u", "allowed_in": "neither Raman nor infrared", "gruneisen_parameter": 1.04, "slope_cm-1_per_GPa": 3.9, "kinetic_energy_and_motion": "Ga 100%"}, {"frequency_cm-1": 263, "symmetry": "A1g", "allowed_in": "Raman", "gruneisen_parameter": 0.84, "slope_cm-1_per_GPa": 3.2, "kinetic_energy_and_motion": "Ga 100%"}], "bulk_modulus_GPa": 69, "percent_change_of_axes_for_1_percent_of_volume": {"a": 0.4, "c": 0.2}}, "structure": {"origin_choice": 2, "cell": {"a": 5.933, "c": 7.505}, "sites": [["Y", "2c", 0.75, 0.25, 0], ["Ga", "4g", 0.25, 0.25, 0.1616], ["Ga", "8m", 0.064, 0.936, 0.3499]], "relaxed_in": "r²SCAN", "starting_structure": "a measured one from the Crystallography Open Database"}, "ground_state": {"method": "r²SCAN", "program": "dft", "energy_above_hull_meV_per_atom": 0, "magnetic_order": "none"}, "notes_on_the_results": {"notes": ["If it's really a metal, free electrons largely hide the infrared lines.", "The lowest frequency is too near zero to tell whether the crystal would distort, since for such a vibration a real one under 22 cm⁻¹ can't be told from an imaginary one.", "Its harmonic spectrum, by frozen waves, has a mode of 22i cm⁻¹ at Γ, so the crystal may distort at 0 K, and all of this is for the undistorted structure."]}, "run_times": {"this_property": ["r²SCAN relaxation in a fixed cell, 5 runs (14 atoms, 360 k-points): from 9 s (1 step) to 18 s (4 steps) on 16 vCPUs (AMD EPYC), summing to 71 s.", "r²SCAN DFPT Γ-point phonons with their ground state, 3 runs (14 atoms, 360 k-points): 16 to 21 min each on 16 vCPUs (AMD EPYC), summing to 55 min.", "Together these used 15 vCPU-hours."]}}